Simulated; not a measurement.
{"formula": "Bi2Ga4O9", "space_group": "Pbam", "property": "the elastic constants, and the bulk, shear and Young's moduli", "method": {"name": "small strains, starting from the crystal as relaxed in optB86b-vdW", "program": "VASP 6.6.1", "run_in": "optB86b-vdW", "as_run": ["VASP strained the relaxed crystal, in optB86b-vdW."], "in_general": "The cell is strained slightly along each independent direction, its atoms are relaxed, and the elastic constants are read from the stresses, in the ground state's own method and magnetic order. The moduli are Hill's means for a dense polycrystal at 0 K. They say how a perfect crystal gives at first, and nothing of when it yields or breaks. Our DFT code, VASP or ABINIT gives the forces and stresses, and our own scripts fit the constants to them. Outside our DFT code they also relax the atoms, and they correct VASP's stress for its cutoff."}, "notes": ["VASP strained the relaxed crystal, in optB86b-vdW."], "structure": {"cell": {"a": 7.947, "b": 8.384, "c": 5.954}, "sites": [["Bi", "4g", 0.1705, 0.329, 0], ["Ga", "4e", 0, 0, 0.2574], ["Ga", "4h", 0.1484, 0.6649, 0.5], ["O", "2d", 0, 0.5, 0.5], ["O", "4g", 0.1505, 0.0671, 0], ["O", "4h", 0.1309, 0.0944, 0.5], ["O", "8i", 0.1288, 0.792, 0.2409]], "relaxed_in": "optB86b-vdW", "starting_structure": "a measured one from the Crystallography Open Database"}, "values": {"bulk_modulus_in_GPa": 93, "shear_modulus_in_GPa": 51, "Young's_modulus_in_GPa": 130}, "notes_on_the_results": {"notes": ["Elastic constants in GPa (atoms relaxed under strains of about 1%, x along a and y in the plane of a and b): C₁₁ = 123, C₁₂ = 70.2, C₁₃ = 55.6, C₂₂ = 149, C₂₃ = 63.9, C₃₃ = 201, C₄₄ = 61.5, C₅₅ = 42.0, C₆₆ = 69.8.", "A polycrystal, by Hill's mean: bulk modulus 93.3 GPa, shear modulus 51.3 GPa, Young's modulus 130 GPa, Poisson's ratio 0.27."]}, "run_times": {"this_calculation": ["The learned potential PET-OMat, finite-difference Hessian to precondition DFT's relaxation, 7 runs (30 atoms): 12 to 16 s each on 4 vCPUs (AMD EPYC), summing to 1.7 min.", "VASP, optB86b-vdW relaxation in a fixed cell for the elastic constants, 7 runs (30 atoms, 48 k-points): from 3.3 min (2 steps) to 14 min (4 steps) on 32 vCPUs, summing to 67 min.", "Together these used 36 vCPU-hours."]}}